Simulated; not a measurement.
{"formula": "NaCdPuCl6", "space_group": "P-31c", "property": "relaxed structure and formation energy", "method": {"name": "r²SCAN+U (U = 1 eV on Pu)", "program": "dft", "known_error": "On 18 oxides and halides of Np and Pu in our tests, each left out of the fit of its elements' energies, it missed measured formation enthalpies by 0.04 eV per atom on average, but, partly against estimated enthalpies, it put some halides 0.05 to 0.27 too low."}, "notes": ["A learned potential took the relaxation's first steps, and DFT finished it. No distortion of lower symmetry was looked for, except any that an order of spins or orbitals brings, so the crystal may be unstable against one.", "The values with spin–orbit coupling rest on a further run, with no atom moved and the spins started along c. All the others leave it out.", "The hull is built from a list of measured and predicted phases of these elements, in the same method. Most of those were relaxed by a learned potential and then loosely by DFT, which in a few left the potential's cell as it was.", "The energies of the metals with a U, and of O₂, F₂ and Cl₂, each have a shift that is fitted to measured formation enthalpies.", "The density takes Pu's mass number as 244.", "The formation energy is relative to bcc Na, hcp Cd, Pu's fitted energy and Cl₂'s fitted energy.", "Our list of phases has no other structure of this formula, so none was compared.", "The moments on plutonium are the spins alone, without the orbital moment, which opposes the spin and is usually as large or larger. The real moments on plutonium, and their order, may be quite different, or they may vanish. With five 5f electrons plutonium's real moment is about 1 μB at most, and with six it is zero, so a larger spin here doesn't mean a larger real moment.", "Plutonium has no stable isotope, so this crystal is radioactive.", "The formation energy isn't corrected for spin–orbit coupling.", "In our tests on NpO₂ and PuO₂, the gap in r²SCAN+U was 0.9 to 1.4 eV too narrow (against the measured gaps in McCleskey et al., J. Appl. Phys. 113, 013515, 2013).", "With spin–orbit coupling a gap in r²SCAN+U is usually too narrow, so it needn't be nearer the real one than the gap without.", "r²SCAN+U can choose the wrong magnetic order, or give one to a crystal that really has none."], "caution": "Some of these results are doubtful; see the notes after them.", "values": {"formation_energy_eV_per_atom": -1.986, "energy_above_hull_meV_per_atom": 27, "band_gap_eV": 2.05, "gap_is_direct": true, "least_direct_gap_eV": 2.05, "density_g_per_cm3": 3.92, "volume_Å3_per_atom": 27.84, "magnetic_order": "ferromagnetic", "kind_of_order_is_decided_in_this_method": false, "net_moment_μB_per_formula_unit": 5.0, "band_gap_with_spin_orbit_eV": 1.91, "dimensions_of_bonding": 3, "is_polar": false, "nearest_neighbours_Å": {"Cd–Cl": 2.64, "Pu–Cl": 2.74, "Na–Cl": 2.86}, "neighbours": {"Na": "6 Cl at 2.86 Å [NaCl₆ octahedron]", "Cd": "6 Cl at 2.64 Å [CdCl₆ octahedron]", "Pu": "6 Cl at 2.74 Å [PuCl₆ octahedron, angles 83 to 93°]", "Cl": "1 Cd at 2.64 Å, 1 Pu at 2.74 Å and 1 Na at 2.86 Å"}, "shortest_distances_of_other_pairs_Å": {"Cd–Pu": 3.96}, "lowest_mixture_of_other_formulas": [{"formula": "PuCl3", "space_group": "P6_3/m", "share_of_atoms": 0.444, "formation_energy_eV_per_atom": -2.461, "structure_is_from": "the Materials Project"}, {"formula": "CdCl2", "space_group": "R-3m", "share_of_atoms": 0.278, "formation_energy_eV_per_atom": -1.362, "structure_is_from": "the Materials Project"}, {"formula": "Na6CdCl8", "space_group": "Fm-3m", "share_of_atoms": 0.278, "formation_energy_eV_per_atom": -1.947, "structure_is_from": "the Materials Project"}], "energy_above_that_mixture_meV_per_atom": 27}, "structure": {"cell": {"a": 6.867, "c": 12.27}, "sites": [["Na", "2b", 0, 0, 0], ["Cd", "2c", "1/3", "2/3", 0.25], ["Pu", "2d", "2/3", "1/3", 0.25], ["Cl", "12i", 0.0112, 0.3527, 0.1287]], "relaxed_in": "r²SCAN+U (U = 1 eV on Pu)", "before_relaxation": {"source": "a calculated one from the Alexandria database", "space_group": "P-31c", "cell": {"a": 6.935, "c": 12.495}, "sites": [["Na", "2b", 0, 0, 0], ["Cd", "2c", "1/3", "2/3", 0.25], ["Pu", "2d", "2/3", "1/3", 0.25], ["Cl", "12i", 0.0072, 0.3532, 0.1309]]}}, "notes_on_the_results": {"notes": ["The lowest orders that were compared lie within 1 meV per magnetic atom of each other, so in this method the crystal would order only below about 10 K, if at all, unless other pairs of spins couple more strongly.", "Through its 6 Cl, Na shares corners with 6 Cd and 6 Pu. Through its 6 Cl, Cd shares edges with 3 Pu, and corners with 6 Na. Through its 6 Cl, Pu shares edges with 3 Cd, and corners with 6 Na.", "The magnetic order is undecided, since the lowest states are too close to rank with confidence.", "An order of the f orbitals strains the crystal by up to 0.5%, which is averaged out in the structure that is given.", "Occupations of the f shells' natural orbitals, out of 1 for each spin, with U = 1 eV on Pu: Pu, majority 1.00, 0.99 × 4, 0.07, 0.06 and minority 0.05, 0.04, 0.03, 0.02, 0.01 × 2, 0.00. These 5f orbitals are found without spin–orbit coupling, which would mix them, so the real states are combinations of them.", "The electrons with a U may settle in several states, and this is the lowest that a search found in this cell. The orbitals with a U have less symmetry than the starting structure, and the atoms were free to follow.", "The band gap is direct, at L. Both edges of the gap belong to the majority spin. The conduction bands are as low at M, to within 0.01 eV."]}, "run_times": {"relaxation_and_ground_state": ["The learned potential PET-OMat, first guess at the structure, which DFT may not use (18 atoms): 14 s on 4 vCPUs (Intel Xeon).", "r²SCAN+U single point, 13 runs (18 atoms, spin-polarised): from 35 s (12 k-points, light settings) to 7.3 min (32 k-points) on 4 vCPUs (Intel Xeon), summing to 29 min.", "r²SCAN+U single point, 10 runs (spin-polarised): from 27 s (36 atoms, 12 k-points, light settings) to 4.4 min (18 atoms, 32 k-points) on 16 vCPUs (Intel Xeon), summing to 12 min.", "r²SCAN+U search for the lowest filling of the orbitals, 3 runs (18 atoms, spin-polarised, light settings): from 45 s (9 k-points) to 13 min (12 k-points) on 4 vCPUs (Intel Xeon), summing to 16 min.", "r²SCAN+U single point, with its SCF unconverged (18 atoms, 32 k-points, spin-polarised): 14 min on 4 vCPUs (Intel Xeon).", "r²SCAN+U relaxation, 5 runs (18 atoms, spin-polarised): from 47 s to 4.4 min (both of those: 75 k-points, 2 steps) on 16 vCPUs, summing to 10 min.", "r²SCAN+U single point with band energies, 3 runs (18 atoms, spin-polarised): from 33 s (18 k-points, bands at 17 k-points) to 2.1 min (75 k-points, bands at 55 k-points) on 16 vCPUs (Intel Xeon), summing to 4.6 min.", "r²SCAN+U+SOC single point with band energies, 2 runs (18 atoms, 18 k-points): 7.6 min (bands at 17 k-points) and 53 min (with a search for the band edges over many further k-points) on 16 vCPUs (Intel Xeon).", "Together these used 27 vCPU-hours."]}}